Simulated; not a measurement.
{"formula": "Sr2GeS4", "space_group": "P2_1/m", "property": "lattice thermal conductivity", "of": {"temperature_K": 300}, "method": {"name": "harmonic phonons by finite displacements in r²SCAN+rVV10", "program": "Our DFT code for the forces and phonopy 4.13 for the interpolation, with our own scripts for the force constants and sums", "known_error": "In our tests of r²SCAN, 11 of 136 crystals with a measured structure had an imaginary mode, and in 7 crystals whose lowest mode was at 20i to 73i cm⁻¹, VASP's lay within 9 cm⁻¹ of it."}, "notes": ["The remaining notes are on the crystal's structure and ground state.", "The gap in r²SCAN+rVV10 is typically 20 to 30% too narrow, by our tests."], "caution": "Some of these results are doubtful; see the notes after them.", "structure": {"cell": {"a": 6.69, "b": 6.666, "c": 8.205, "beta": 108.2}, "sites": [["Sr", "2e", 0.2213, 0.25, 0.0534], ["Sr", "2e", 0.2671, 0.25, 0.5676], ["Ge", "2e", 0.7745, 0.25, 0.2002], ["S", "2e", 0.5814, 0.25, 0.375], ["S", "2e", 0.5991, 0.25, 0.9236], ["S", "4f", 0.0048, 0.0048, 0.7395]], "relaxed_in": "r²SCAN+rVV10", "starting_structure": "a calculated one from the Materials Project"}, "values": {"conductivity_W_per_m_K": null}, "ground_state": {"method": "r²SCAN+rVV10", "program": "our DFT code", "energy_above_hull_meV_per_atom": 0, "magnetic_order": "none"}, "notes_on_the_results": {"notes": ["No conductivity was calculated, since the Boltzmann equation needs every phonon to be real.", "There are imaginary modes at 4 of the 8 wavevectors that were calculated. The lowest calculated mode is 43i cm⁻¹ at Γ. It has 66% of its kinetic energy on S and 30% on Sr, and moves the atoms mostly along b. S moves furthest. So the crystal would distort at 0 K, unless zero-point motion prevents it. Heat can make such a structure stable, which harmonic phonons can't show."]}, "run_times": {"this_property": ["Our DFT code, r²SCAN+rVV10 single point (14 atoms, 48 k-points): 19 s on 4 vCPUs (AMD EPYC).", "Our DFT code, r²SCAN+rVV10 single point, 109 runs: from 8 s (14 atoms, 48 k-points) to 36 s (28 atoms, 24 k-points) on 16 vCPUs, summing to 31 min.", "Our DFT code, r²SCAN DFPT permittivity and Born charges with their ground state (14 atoms, 48 k-points, further k-points of its own for the field's response): 23 s on 16 vCPUs (AMD EPYC).", "phonopy, phonon spectrum and thermal properties from given force constants (14 atoms): 7 s on 4 vCPUs (Intel Xeon).", "phonopy, phonon density of states from given force constants (14 atoms): 3 s on 4 vCPUs (Intel Xeon).", "Together these used 8.5 vCPU-hours."]}}